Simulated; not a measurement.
{"series": "SiCl4* → SiCl3* + Cl* on tetragonal MoSi₂(112)", "what_changes": "the layer that covers the face", "about": "These values are gathered from the members' own records, and the series may have further members that aren't given here. A pair of members is compared in the methods that have both. The methods disagree on it if two put it in opposite orders, each by more than any stated margin, and it's otherwise too close to tell if one is within that margin. Signs are counted likewise. A percentage is null where the mean size is within the margin. Agreement between methods doesn't show that they're right.", "quantities": [{"quantity": "the top above the free molecule, in eV", "methods_and_checks": ["Plane-wave PAW DFT. rev-vdW-DF2 made the structures and vibrations, from starts that learned potentials proposed, and r²SCAN+rVV10, optB88-vdW and RPBE are single points on those structures. optB88-vdW is close kin to rev-vdW-DF2, so their agreement shows little. RPBE has no dispersion, so it binds large fragments too weakly, to the slab and to each other. A star marks what is adsorbed. Energies are electronic, with no zero-point energy unless they say so. PET-MAD ran with D3 dispersion. A covered cell keeps its whole layer, and no barrier to getting through that is counted. Against 15 barriers of small molecules on Ru, Rh, Ir and NiAl, derived from measurements (three are those of functionals that match molecular beams, one of them RPBE), the mean absolute error was 0.41 eV (46% of the mean size) in rev-vdW-DF2, 0.50 (55%) in r²SCAN+rVV10, 0.35 (39%) in optB88-vdW and 0.16 (18%) in RPBE. On average rev-vdW-DF2 put the 7 from the gas 0.56 eV (77%) too low, the 5 splittings on the surface 0.29 eV (31%) too low and the 3 recombinations 0.28 eV (22%) too high. In rev-vdW-DF2, 29 differences between them of over 0.2 eV (0.87 on average) were 58% off, and 86% had the right sign. So rev-vdW-DF2 missed our pass mark (0.2 eV and 25%, with differences under 50% off and 85% right in sign). RPBE met it. Trends between faces are barely tested. No measured case had a halogen, a precursor or a large ligand, or was on Mo or a silicide. That check is of clean faces. Among spectators only two values were checked, water's binding among O on Ru and CO's barrier to burning among O on Rh (with 0.44 of a layer, against the measured 0.5), and the mean absolute error was 0.18 eV (20% of the mean size) in rev-vdW-DF2, 0.33 (37%) in r²SCAN+rVV10, 0.18 (21%) in optB88-vdW and 0.27 (30%) in RPBE. These are too few for a pass."], "members": [{"member": "none", "r²SCAN+rVV10": 0.53, "optB88-vdW": 0.36, "RPBE": 1.36}, {"member": "C6H6*, 3 in the cell, or 1.8 a nm² (C6H6 is benzene, C6H6)", "note": "Its own record lists doubts.", "rev-vdW-DF2": 0.11, "r²SCAN+rVV10": 0.26, "RPBE": 1.37}, {"member": "CH*, 4 in the cell, or 3.2 a nm²", "note": "The saddle's mode hardly changes the reacting Si–Cl distance, so it's mainly another motion, such as a turn, a slide or an approach to the slab.", "rev-vdW-DF2": -0.1, "r²SCAN+rVV10": 0.0, "optB88-vdW": -0.22, "RPBE": 0.83}, {"member": "(Cp)*, 6 in the cell, or 3.6 a nm² (Cp is cyclopentadienyl, C5H5)", "note": "The saddle's mode hardly changes the reacting Si–Cl distance, so it's mainly another motion, such as a turn, a slide or an approach to the slab. Its own record lists doubts. ", "rev-vdW-DF2": 2.36, "r²SCAN+rVV10": 2.37, "optB88-vdW": 2.29, "RPBE": 4.55}, {"member": "I*, 7 in the cell, or 5.6 a nm²", "note": "Its own record lists doubts. ", "rev-vdW-DF2": 1.83, "r²SCAN+rVV10": 2.1, "optB88-vdW": 1.73, "RPBE": 3.91}, {"member": "Br*, 8 in the cell, or 6.5 a nm²", "note": "Its own record lists doubts. ", "rev-vdW-DF2": 1.45, "r²SCAN+rVV10": 1.63, "optB88-vdW": 1.28, "RPBE": 3.54}, {"member": "N*, 9 in the cell, or 7.3 a nm²", "note": "Its own record lists doubts. ", "rev-vdW-DF2": 0.2, "r²SCAN+rVV10": 0.38, "RPBE": 1.31}, {"member": "CO*, 10 in the cell, or 8.1 a nm²", "note": "Its own record lists doubts. ", "r²SCAN+rVV10": 0.02, "optB88-vdW": -0.17, "RPBE": 1.52}, {"member": "Cl*, 10 in the cell, or 8.1 a nm²", "note": "The saddle's mode hardly changes the reacting Si–Cl distance, so it's mainly another motion, such as a turn, a slide or an approach to the slab. Its own record lists doubts. ", "rev-vdW-DF2": 2.12, "r²SCAN+rVV10": 2.37, "optB88-vdW": 1.99, "RPBE": 3.88}, {"member": "O*, 15 in the cell, or 12.1 a nm²", "note": "Its own record lists doubts. ", "rev-vdW-DF2": 0.85, "r²SCAN+rVV10": 0.95, "optB88-vdW": 0.64, "RPBE": 1.63}, {"member": "F*, 18 in the cell, or 14.5 a nm²", "note": "The saddle's mode hardly changes the reacting Cl–Si distance, so it's mainly another motion, such as a turn, a slide or an approach to the slab. Its own record lists doubts. ", "rev-vdW-DF2": 2.8, "r²SCAN+rVV10": 2.86, "optB88-vdW": 2.48, "RPBE": 4.41}, {"member": "Si*, 21 in the cell, or 16.9 a nm²", "note": "The reactants are still whole on both sides of this saddle, so it only changes how they're bound. Its own record lists doubts. ", "rev-vdW-DF2": -0.07, "r²SCAN+rVV10": -0.01, "optB88-vdW": -0.17, "RPBE": 0.58}]}]}